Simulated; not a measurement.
{"formula": "TiMnGe", "space_group": "Pnma", "property": "plasma frequency and Fermi velocity", "method": {"name": "r²SCAN", "program": "The DFT code and BoltzTraP2 26.3.1", "known_error": "In our tests on 28 metals, its plasma frequencies missed the measured ones by 13% in the median and were mostly too high, most of all in the magnets Fe and FeSn, at 1.7 and 2.6 times the measured."}, "notes": ["BoltzTraP2 interpolated the bands from 3465 irreducible k-points. The sums over the Fermi surface are at 300 K, without spin–orbit coupling. The plasma frequency is Drude's, unscreened. All electrons are taken to have one mean free path λ, which isn't calculated. Correlations that make electrons heavier are left out.", "These are the figures of the magnetic order that is given, and can change much with that order.", "The remaining notes are on the crystal's structure and ground state.", "r²SCAN can give a metal moments that are too large, or that the real one lacks, and can choose the wrong order.", "r²SCAN's large moments on Mn made several metals' volumes over 5% too large in our tests."], "caution": "Some of these results are doubtful; see the notes after them.", "values": {"plasma_frequency_eV": 1.03, "rms_fermi_velocity_1e5_m_per_s": 1.81, "resistivity_times_mean_free_path_1e-16_ohm_m2": 89.7, "lowest_plasma_frequency_eV": 0.75, "highest_plasma_frequency_eV": 1.23, "resistivity_times_mean_free_path_along_best_axis_1e-16_ohm_m2": 65.0, "resistivity_times_mean_free_path_along_worst_axis_1e-16_ohm_m2": 146}, "structure": {"cell": {"a": 6.311, "b": 3.754, "c": 7.657}, "sites": [["Ti", "4c", 0.0349, 0.25, 0.1787], ["Mn", "4c", 0.1439, 0.25, 0.5597], ["Ge", "4c", 0.2546, 0.25, 0.8689]], "relaxed_in": "r²SCAN", "starting_structure": "a calculated one from the Open Quantum Materials Database"}, "ground_state": {"method": "r²SCAN", "program": "dft", "energy_above_hull_meV_per_atom": 30, "magnetic_order": "antiferromagnetic"}, "notes_on_the_results": {"notes": ["The plasma frequency is 1.23 eV along b, 1.06 along a and 0.75 along c, with a root mean square of 1.03. On their own k-mesh, these sums have 0.19 states per eV and atom at the Fermi level.", "The resistivity times λ is 65.0 × 10⁻¹⁶ Ω m² along b, 89.2 along a and 146 along c, with a harmonic mean of 89.7.", "In this method it has few carriers, whose number rests on a slight overlap of the bands, so these figures are only rough.", "The remaining notes are on the crystal's structure and ground state.", "The crystal lies 30 meV per atom above another structure of this formula, one from the Materials Project in space group P-62m.", "Against the structure on which the magnetic orders were first compared, the lowest one's relaxation strains the crystal by up to 2.7% and shifts atoms by up to 0.07 Å."]}, "run_times": {"this_property": ["r²SCAN single point with band energies, 14 runs (12 atoms, 480 k-points, spin-polarised): from 45 s (bands at 84 k-points) to 2.9 min (bands at 693 k-points) on 16 vCPUs, summing to 25 min.", "BoltzTraP2, band interpolation and Boltzmann transport, 4 runs (12 atoms, 14 bands): from 4 s (84 irreducible k-points) to 10 s (1,304 irreducible k-points) on 4 vCPUs (AMD EPYC), summing to 23 s.", "BoltzTraP2, band interpolation and Boltzmann transport (12 atoms, 14 bands, 3,465 irreducible k-points): 38 s on 32 vCPUs (AMD EPYC).", "Together these used 7.1 vCPU-hours."]}}